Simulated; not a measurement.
{"formula": "TiGeMoO6", "space_group": "P-31c", "property": "band gap", "method": {"name": "HSE06, without phonons or spin–orbit coupling", "program": "dft", "known_error": "In our one test on a magnet of a 4d or 5d metal HSE06's gap was about 2 eV wider than the measured one, and in 44 magnetic insulators of 3d metals it missed by 0.7 eV on average."}, "notes": ["Whether the gap is direct is judged in the zone of the magnetic cell, which is twice as large as the crystal's primitive cell and folds its bands.", "An atomic sphere holds only a third to three quarters of a 4d or 5d ion's spin.", "The remaining notes are on the crystal's structure and ground state.", "The gap in r²SCAN+U may be too narrow, but a U on Mo or W can also open a gap in a crystal that is really a metal.", "r²SCAN+U can choose the wrong magnetic order, or give one to a crystal that really has none."], "caution": "Some of these results are doubtful; see the notes after them.", "values": {"band_gap_eV": 1.58, "gap_type": "direct", "least_direct_gap_eV": 1.58, "sizes_of_the_largest_moments_within_atomic_spheres_μB": {"Mo": 1.15}}, "structure": {"cell": {"a": 4.93, "c": 8.86}, "sites": [["Ti", "2c", "1/3", "2/3", 0.25], ["Ge", "2d", "2/3", "1/3", 0.25], ["Mo", "2b", 0, 0, 0], ["O", "12i", 0.01, 0.3471, 0.6334]], "relaxed_in": "r²SCAN+U (U = 1.4 eV on Ti and 2.7 eV on Mo)", "starting_structure": "a calculated one from the Alexandria database"}, "ground_state": {"method": "r²SCAN+U", "program": "dft", "energy_above_hull_meV_per_atom": 80, "band_gap_eV": 1.35, "magnetic_order": "antiferromagnetic"}, "notes_on_the_results": {"notes": ["HSE06 can hold up moments and open a false gap in a compound of a 4d or 5d metal that is really a metal, as many ruthenates and molybdates are."]}, "run_times": {"this_property": ["HSE06 single point with band energies, 2 runs (36 atoms, 24 k-points, bands at 8 k-points, spin-polarised): 2.6 to 3.4 min each on 16 vCPUs (AMD EPYC).", "PBEsol+U single point, 2 runs (36 atoms, 12 k-points, spin-polarised): 19 to 22 s each on 4 vCPUs (AMD EPYC).", "PBEsol+U search for the lowest filling of the orbitals (36 atoms, 12 k-points, spin-polarised, light settings): 2.9 min on 4 vCPUs (AMD EPYC).", "Together these used 1.8 vCPU-hours."]}}